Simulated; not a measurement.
{"formula": "CoMnCrO4", "space_group": "Imma", "property": "refractive index and optical absorption", "method": {"name": "r²SCAN+U by independent particles, moved to HSE06's gap, without excitons, local fields, phonons or spin–orbit coupling", "program": "dft", "known_error": "In our test on pyrite, in which so large a shift was set by d levels, this method put the edge of absorption over 1 eV too high."}, "notes": ["In a magnet one shift for all transitions is crude, and those within an ion's own shell, which colour many such crystals, are missing. Its magnetic order, with its orbitals, has less symmetry than the given structure, and so adds to any difference between polarisations. Domains, or warmth, would average that part out.", "The onsets share the error of HSE06's gap. In our tests on 44 magnetic insulators of 3d metals, HSE06 missed the measured gap, mostly an edge of absorption, by 0.7 eV on average, and was usually too wide.", "The remaining notes are on the crystal's structure and ground state.", "In our tests on oxides, the gap in r²SCAN with a U missed measured ones by 0.5 eV on average, and was about as often too wide as too narrow.", "r²SCAN+U can choose the wrong magnetic order, or give one to a crystal that really has none."], "caution": "Some of these results are doubtful; see the notes after them.", "structure": {"cell": {"a": 5.86, "b": 5.899, "c": 8.348}, "sites": [["Co", "4c", 0.25, 0.25, 0.25], ["Mn", "4e", 0, 0.25, 0.6244], ["Cr", "4a", 0, 0, 0], ["O", "8h", 0, 0.0333, 0.2379], ["O", "8i", 0.2253, 0.25, 0.0182]], "relaxed_in": "r²SCAN+U (U = 2.3 eV on Co, 1.7 eV on Mn and 1 eV on Cr)", "starting_structure": "a calculated one from the Materials Project"}, "values": {"refractive_index_at_long_wavelengths": 2.27, "electronic_permittivity": 5.17, "refractive_index_at_589_nm": 2.4, "refractive_index_at_589_nm_by_polarisation": {"along a": 2.4, "along b": 2.42, "along c": 2.39}, "birefringence_at_long_wavelengths": 0.016, "birefringence_at_589_nm": 0.033, "abbe_number": 11, "onset_of_direct_absorption_at_1_per_μm_eV": 3.03, "onset_above_band_gap_eV": 0.11, "onset_of_direct_absorption_at_10_per_μm_eV": 3.26, "direct_absorption_at_589_nm_per_μm": 0, "efficiency_of_an_ideal_solar_cell_0.5_μm_thick_by_direct_absorption_percent": 4.1}, "ground_state": {"method": "r²SCAN+U", "program": "dft", "energy_above_hull_meV_per_atom": 75, "magnetic_order": "antiferromagnetic"}, "notes_on_the_results": {"notes": ["The shift to HSE06's gap, of 1.05 eV, is probably set by d or f levels. It would then be false for the other transitions, and this spectrum far from the real one.", "Every transition is moved up by 1.05 eV, which makes the least direct gap 3.00 eV, as in HSE06. The band gap in HSE06 is 2.92 eV, and without phonons nothing is absorbed between the two.", "The transition across r²SCAN+U's least direct gap is weak: its Kane energy 2|p|²/m is 0.27 eV, as a mean over polarisations (0.00 along a, 0.81 along b and 0.00 along c). That is summed over the 2 transitions within about 0.03 eV of the lowest. The first transition at that point whose mean Kane energy is 1 eV or more lies 2.18 eV higher.", "The polarisations' onsets lie close together: their spread, from where one reaches 1 per μm to where all do, is 0.07 eV.", "Up to 10 eV, the mean ε₂, smoothed by 0.1 eV, has peaks of 4.1 at 4.0 eV, 5.7 at 6.4 eV and 5.8 at 7.5 eV.", "Sunlight (AM1.5G) offers 2.4 mA/cm² above the band gap of 2.92 eV, of which a film 500 nm thick on a mirror, with no reflection at its front, absorbs 1.7 by direct transitions. With only the radiative loss of a perfect absorber with that gap, a film's efficiency would be 4.1%.", "If this gap lies between the filled and the empty d levels of Co, HSE06 may overstate it, since in pyrite it sets such levels over 1 eV farther apart than GW does (Zhang and Jiang, 2021, Front. Chem. 9, 747972). The onsets would then be too high, and the index too low.", "The remaining notes are on the crystal's structure and ground state.", "In its magnetic order, a distortion shifts atoms by up to 0.01 Å, which is averaged out in the structure that is given."]}, "run_times": {"this_property": ["HSE06 single point with band energies (28 atoms, 24 k-points, bands at 8 k-points, spin-polarised): 2.1 min on 16 vCPUs (AMD EPYC).", "r²SCAN+U single point with independent-particle optics, 2 runs (28 atoms, 150 k-points, spin-polarised): 4.2 min (1 k-point for the optics, 97 empty bands) and 50 min (130 empty bands, k·p interpolation between the k-points) on 16 vCPUs (AMD EPYC).", "Together these used 15 vCPU-hours."]}}